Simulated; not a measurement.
{"formula": "Zn4InAs3", "space_group": "R-3m", "property": "orbital make-up of the electronic states", "method": {"name": "r²SCAN, with Löwdin's projections of the states", "program": "our DFT code", "known_error": "In our tests on 61 crystals, our DFT code and VASP agreed within 0.05 eV on a centre and 1 point on a share nine times in ten, but another choice of orbitals often changes a share by 10 to 60% of itself, and typically moves a centre by 0.1 eV, or by 0.3 for an early metal's d and 0.7 for a metal's p."}, "notes": ["Our DFT code projects the states on free atoms' orbitals, made orthogonal by Löwdin's method, and our own script averages over energy, so counts and shares are approximate.", "A shell's centre is the mean energy of the middle 80% of its filled states, over all its element's atoms, and its marks are the means around their 10% and 90% points. Its count includes its share of the bonds, so a formally empty shell has one too.", "In our tests against measurement (in arXiv:1505.05245 and arXiv:2007.11150), r²SCAN put the d states of Zn and Cd 1.6 to 3.2 eV too high.", "Energies are from the Fermi level, and states are counted down to −17 eV. A shell may have gaps between its marks, so its centre is a mean and needn't be a level. Weight in a distant band can pull a mark far out, and the centre too.", "Densities of states are of both spins, and are converged to about 5%, except beside narrow peaks and in dips. Those at the Fermi level are averaged over about 0.1 eV, so beside a steep edge they take in its tail.", "The rest of the states lies in shells that aren't named, such as most elements' outer s, or in no orbital, as between the atoms. Most metals' empty p shells aren't projected on, so their neighbours' counts and shares take in part of that weight.", "These states are calculated without spin–orbit coupling, which would split In 5p."], "values": {"filled_shells": {"Zn 3d": {"electrons_per_atom": 10.0, "centre_eV": -7.8, "lower_mark_eV": -8.2, "upper_mark_eV": -7.4}, "In 5s": {"electrons_per_atom": 1.8, "centre_eV": -3.83, "lower_mark_eV": -6.8, "upper_mark_eV": -0.9}, "In 5p": {"electrons_per_atom": 1.1, "centre_eV": null, "lower_mark_eV": null, "upper_mark_eV": -1.6}, "As 4s": {"electrons_per_atom": 1.8, "centre_eV": -11.37, "lower_mark_eV": -12.5, "upper_mark_eV": -5.4}, "As 4p": {"electrons_per_atom": 4.5, "centre_eV": -3.39, "lower_mark_eV": -6.8, "upper_mark_eV": -1.2}}, "states_at_the_fermi_level_per_eV_per_atom": 0.11, "mean_states_per_eV_per_atom_in_ranges_from_the_fermi_level": {"−1.5 to 0 eV": 0.26, "−0.3 to 0 eV": 0.1, "0 to 0.3 eV": 0.12, "0 to 1.5 eV": 0.24}, "shares_at_the_fermi_level_percent": {"As 4p": 35, "In 5p": 16, "In 5s": 10, "As 4s": 4, "Zn 3d": 2, "the rest": 35}, "states_at_the_fermi_level_per_eV_per_atom_of_its_element": {"Zn 3d": 0.003, "In 5s": 0.085, "In 5p": 0.13, "As 4s": 0.011, "As 4p": 0.1}}, "structure": {"cell": {"a": 4.139, "c": 34.349}, "sites": [["Zn", "6c", 0, 0, 0.1976], ["Zn", "6c", 0, 0, 0.4141], ["In", "3a", 0, 0, 0], ["As", "3b", 0, 0, 0.5], ["As", "6c", 0, 0, 0.2694]], "relaxed_in": "r²SCAN", "starting_structure": "a calculated one from the Open Quantum Materials Database"}, "ground_state": {"method": "r²SCAN", "program": "our DFT code", "energy_above_hull_meV_per_atom": 93, "magnetic_order": "none"}, "repeats": [{"of": "the analysis of the shells", "report": ["Where the record gives no value, any figure that this repeat has for it isn't a value either.", "Our own script projected VASP's r²SCAN states of our DFT code's structure on free atoms' orbitals, made orthogonal by Löwdin's method, so counts and shares are approximate.", "Filled states per atom, of the shells that this analysis covers, with their centre, and in brackets their mean energies around the 10% and the 90% mark: Zn 3d, 10.0 electrons at −7.81 eV (−8.17 to −7.40); In 5s, 1.8 electrons at −3.80 eV (−6.77 to −0.91); In 5p, 1.1 electrons at −5.18 eV (−11.89 to −1.61); As 4s, 1.8 electrons at −11.40 eV (−12.52 to −5.61); As 4p, 4.5 electrons at −3.38 eV (−6.70 to −1.15).", "Energies are from the Fermi level, and states are counted down to −17 eV. A shell may have gaps between its marks, and a little weight in a distant band can pull either one far out."]}, {"of": "the analysis of the Fermi level", "report": ["Where the record gives no value, any figure that this repeat has for it isn't a value either.", "Our own script projected VASP's r²SCAN states of our DFT code's structure on free atoms' orbitals, made orthogonal by Löwdin's method, so counts and shares are approximate.", "States at the Fermi level, per eV and per atom of each element: Zn 3d 0.003, In 5s 0.087, In 5p 0.136, As 4s 0.010 and As 4p 0.102. So the states there are 1% Zn 3d, 10% In 5s, 16% In 5p, 4% As 4s, 35% As 4p and 35% in other orbitals.", "All the states, of both spins, per eV and atom: 0.109 at the Fermi level. Below it they average 0.103 over 0.3 eV and 0.262 over 1.5 eV, and above it 0.117 and 0.242.", "Within 1.5 eV of the Fermi level, and averaged over about 0.1 eV, that density is highest (0.48) at +1.35 eV. It is lowest (0.10) at −0.15 eV."]}], "notes_on_the_results": {"notes": ["Part of In 5p lies far down, among the s bands, which pull its lower mark down to −11.9 eV, and can pull its centre too, which comes out at −5.27 eV, so neither is given as a value.", "Within 1.5 eV of the Fermi level the density of states, per eV and atom and averaged over about 0.1 eV, is highest (0.48) at +1.35 eV. Within 1.5 eV of the Fermi level it is lowest (0.10) at −0.15 eV."]}, "run_times": {"this_property": ["Our DFT code, r²SCAN single point with density of states (8 atoms, 10×10×10 k-mesh, 18×18×18 k-mesh for the density of states): 36 s on 16 vCPUs (AMD EPYC)."]}}